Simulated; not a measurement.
{"formula": "BaSi2O5", "space_group": "C2/c", "property": "vacancy", "of": {"defect": "O vacancy", "site": ["O", "8f", 0.0693, 0.1217, 0.1807], "charge": 0}, "method": {"name": "r²SCAN supercell, relaxed in a fixed cell", "program": "dft", "known_error": "In 25 pure metals the vacancy's energy was 0.3 eV from the measured one on average and up to 1.1 eV off, and O's in twelve oxides 0.8 eV and up to 1.9; no alloy or metallic compound was checked, and of magnetic compounds only two oxides, whose O vacancies were 0.3 and 0.9 eV too high."}, "notes": ["It is in a supercell of 96 atoms that repeats every 9.3 Å.", "In the compound the chemical potential of O is at most its element's, and wherever it is lower, the vacancy costs less by as much.", "Only the neutral defect was calculated, though in a crystal with a gap a charged one may cost less.", "An element's sites are numbered in the order in which the structure lists them.", "The remaining notes are on the crystal's structure and ground state.", "The gap in r²SCAN is typically 20 to 30% too narrow, by our tests."], "structure": {"cell": {"a": 23.231, "b": 4.657, "c": 13.655, "beta": 97.53}, "sites": [["Ba", "4a", 0, 0, 0], ["Ba", "8f", 0.1638, 0.4523, 0.4362], ["Si", "8f", 0.0664, 0.1069, 0.7711], ["Si", "8f", 0.1022, 0.4116, 0.1504], ["Si", "8f", 0.237, 0.3758, 0.1795], ["O", "4e", 0, 0.77, 0.25], ["O", "8f", 0.0705, 0.4665, 0.5498], ["O", "8f", 0.0693, 0.1217, 0.1807], ["O", "8f", 0.0864, 0.0064, 0.3789], ["O", "8f", 0.1077, 0.3792, 0.7476], ["O", "8f", 0.1687, 0.322, 0.1355], ["O", "8f", 0.2297, 0.0072, 0.9061], ["O", "8f", 0.2369, 0.4354, 0.7806]], "relaxed_in": "r²SCAN", "starting_structure": "a measured one from the Crystallography Open Database"}, "values": {"formation_energy_with_its_atom_put_in_its_element_eV": 5.43, "the_same_with_no_atom_moved_eV": 6.69, "element_as": "O₂ molecules", "change_of_net_moment_muB": 0.0}, "ground_state": {"method": "r²SCAN", "program": "dft", "energy_above_hull_meV_per_atom": 0, "magnetic_order": "none"}, "notes_on_the_results": {"notes": ["Of the sites that DFT relaxed, the cheapest is O3.", "Relaxing moves the nearest atoms: 2 Si by 0.30 Å inwards on average. The distances that shorten by 0.4 Å or more, to under 3.6 Å, are 1 Si–Si from 3.10 to 2.41 Å, 1 Ba–O from 3.58 to 3.05 Å, 1 O–Si from 3.77 to 3.32 Å, 1 O–Si from 4.16 to 3.34 Å, 1 O–Si from 3.91 to 3.43 Å and 1 O–Si from 4.26 to 3.52 Å. One further O atom moves by 0.6 Å.", "The crystal's gap in r²SCAN is 5.47 eV, and the vacancy leaves 2.0 electrons in it, about 0.7 eV above the valence band.", "A learned potential (PET-OMat) gave DFT its first guesses, and found no other low minimum by pushing the atoms around this vacancy. From the undistorted crystal, DFT reached the same energy. Also relaxed: O6, 0.10 eV higher (its largest move is O's 0.45 Å, its shortest new contact is Si–Si at 2.41 Å and its highest filled level lies about 0.7 eV above the valence band); O5, 0.12 eV higher (its largest move is O's 0.59 Å, its shortest new contact is Si–Si at 2.38 Å and its highest filled level lies about 0.7 eV above the valence band); O4, 0.12 eV higher (its largest move is Ba's 0.15 Å and its highest filled level lies about 1.9 eV above the valence band); O8, 0.13 eV higher; O7, 0.18 eV higher; O2, 0.18 eV higher; O1, 0.22 eV higher."]}, "run_times": {"this_property": ["The learned potential PET-OMat, relaxations of a supercell with a vacancy (95 atoms, 8 defect positions): 6.0 min on 16 vCPUs (Intel Xeon).", "r²SCAN relaxation in a fixed cell, 8 runs (95 atoms, 4 k-points): from 91 s (11 steps) to 8.6 min (7 steps) on 4 vCPUs, summing to 22 min.", "r²SCAN relaxation in a fixed cell, 7 runs (4 k-points): from 25 s (95 atoms, 8 steps) to 70 s (95 atoms, 9 steps) on 16 vCPUs, summing to 4.8 min.", "r²SCAN relaxation in a fixed cell, 2 runs (95 atoms, 4 k-points): 5 s (9 steps) and 7 s (16 steps) on one H100 GPU.", "r²SCAN single point, 18 runs (95 atoms): from 12 s to 70 s (both of those: 4 k-points) on 16 vCPUs, summing to 10 min.", "r²SCAN single point, 10 runs (95 atoms): from 4 s to 4 s (both of those: 4 k-points, spin-polarised) on one H100 GPU, summing to 40 s.", "r²SCAN single point, 19 runs: from 23 s (48 atoms, 8 k-points) to 2.8 min (95 atoms, 4 k-points, spin-polarised) on 4 vCPUs, summing to 26 min.", "Together these used 8.8 vCPU-hours and 52 s of an H100.", "Its runs, timed or not, include those on the perfect crystal, but not any shared ones behind its element's energy."]}}